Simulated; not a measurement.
{"formula": "C24H16F4N2O4", "space_group": "P-1", "property": "effective masses", "method": {"name": "r²SCAN+rVV10 without spin–orbit coupling or phonons, as the bare bands' conductivity masses, averaged over each edge's carriers at 300 K", "program": "The DFT code and BoltzTraP2 26.3.1"}, "notes": ["A carrier's mass is the harmonic mean over directions.", "The distance to the next band is the least at one k-point, among the states within 0.1 eV of the edge.", "A density-of-states mass gives the effective density of states at 300 K, and can lie under the conductivity mass where a band isn't parabolic.", "Values are capped at 50 mₑ. A heavier mass is only rough, and the interpolation's noise can make it far too light.", "Coordinates of k are in the reciprocal axes of the conventional cell.", "The remaining notes are on the crystal's structure and ground state.", "In a crystal of molecules, the gap in r²SCAN+rVV10 was typically 35 to 45% narrower than by G₀W₀ in our tests."], "values": {"electron_mass_mₑ": "over 50", "electron_masses_by_direction_mₑ": {"at 4° from b": 35, "at 6° from the normal to the bc plane": "over 50", "at 7° from c": "over 50"}, "electron_density_of_states_mass_mₑ": 16, "effective_density_of_conduction_states_at_300_K_per_cm3": 1.7e+21, "conduction_bottom_at": "zone-boundary point k = (0.5, 0.5, −0.5)", "distance_to_the_next_conduction_band_eV": 0.49, "hole_mass_mₑ": 9.1, "hole_masses_by_direction_mₑ": {"at 11° from [011]": 5.2, "at 21° from the normal to the bc plane": 8.7, "at 29° from [01−1]": 41}, "hole_density_of_states_mass_mₑ": 9.0, "effective_density_of_valence_states_at_300_K_per_cm3": 6.8e+20, "valence_top_at": "zone-boundary point k = (0, 0.5, 0)", "distance_to_the_next_valence_band_eV": 0.0}, "structure": {"cell": {"a": 6.794, "b": 6.766, "c": 10.874, "alpha": 91.38, "beta": 89, "gamma": 71.94}, "sites": [["C", "2i", 0.006, 0.4714, 0.3212], ["C", "2i", 0.01, 0.2964, 0.3862], ["C", "2i", 0.1787, 0.1925, 0.4538], ["C", "2i", 0.1774, 0.5432, 0.3187], ["C", "2i", 0.183, 0.7264, 0.2461], ["C", "2i", 0.2562, 0.2016, 0.0682], ["C", "2i", 0.2915, 0.3687, 0.0115], ["C", "2i", 0.3492, 0.265, 0.4544], ["C", "2i", 0.3486, 0.4361, 0.3867], ["C", "2i", 0.3782, 0.7233, 0.8961], ["C", "2i", 0.4264, 0.8859, 0.8418], ["C", "2i", 0.4782, 0.4111, 0.0291], ["H", "2i", 0.1154, 0.1617, 0.0533], ["H", "2i", 0.1737, 0.0592, 0.5055], ["H", "2i", 0.1737, 0.4608, 0.9529], ["H", "2i", 0.2293, 0.7041, 0.8784], ["H", "2i", 0.3157, 0.9928, 0.7846], ["H", "2i", 0.3553, 0.9054, 0.2107], ["H", "2i", 0.4815, 0.1891, 0.5092], ["H", "2i", 0.4824, 0.4902, 0.3844], ["O", "2i", 0.0488, 0.8131, 0.1744], ["O", "2i", 0.349, 0.7807, 0.2673], ["N", "2i", 0.3937, 0.0775, 0.1414], ["F", "2i", 0.1584, 0.7684, 0.6161], ["F", "2i", 0.1684, 0.4323, 0.7362]], "relaxed_in": "r²SCAN+rVV10", "starting_structure": "a measured one from the Crystallography Open Database"}, "ground_state": {"method": "r²SCAN+rVV10", "program": "dft", "energy_above_hull_meV_per_atom": 288, "magnetic_order": "none"}, "notes_on_the_results": {"notes": ["Electrons, whose edge lies at the zone-boundary point k = (0.5, 0.5, −0.5): 35.3 mₑ at 4° from b, 110 at 6° from the normal to the bc plane and 410 at 7° from c, with a harmonic mean of 76. Their density-of-states mass, with all bands and valleys, is 16.5 mₑ. At the edge's own wavevector, the next band lies 0.65 eV higher. Among the states within 0.1 eV of the edge, that vertical distance falls to about 0.49 eV.", "The remaining notes are on the crystal's structure and ground state.", "Its volume ends 7% smaller than in the measured structure from which it began. The calculation leaves out thermal and zero-point expansion."], "on_the_method": {"known_error": "We have no test on crystals of molecules or on bands as narrow as its electrons' and holes', whose masses depend strongly on the functional, and whose real carriers often hop as small polarons."}}, "run_times": {"this_property": ["r²SCAN+rVV10 single point with band energies, 5 runs (50 atoms, 24 k-points): from 7 s (bands at 33 k-points) to 49 s (bands at 320 k-points) on 16 vCPUs, summing to 3.1 min.", "BoltzTraP2, band interpolation and Boltzmann transport (50 atoms, 6 bands, 330 irreducible k-points): 6 s on 4 vCPUs (AMD EPYC).", "Together these used 50 vCPU-minutes."]}}